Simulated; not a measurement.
{"formula": "ZrSe2", "space_group": "P6_3mc", "property": "relaxed structure and formation energy", "method": {"name": "r²SCAN+rVV10", "program": "dft", "known_error": "On layered crystals in our tests, it missed measured formation enthalpies by 0.08 eV per atom and volumes by 1.9% on average. Its competing phases and elements may have used any of our builds. Put on one zero, their energies agreed within 0.13 meV per atom in nine of ten, but about one magnetic run in fifty ended in another state."}, "notes": ["A learned potential took the relaxation's first steps, and DFT finished it. No distortion of lower symmetry was looked for, except any that an order of spins or orbitals brings, so the crystal may be unstable against one.", "The hull is built from a list of measured and predicted phases of these elements, in the same method. Most of those were relaxed by a learned potential and then loosely by DFT, which in a few left the potential's cell as it was.", "In our tests the cohesive energies of 22 transition metals missed by 0.4 eV per atom on average, and a compound carries its elements' errors in proportion.", "A label such as Se1 counts that element's sites, in the structure's order.", "The formation energy is relative to ω-Zr (lower in r²SCAN+rVV10 than its usual form) and trigonal Se."], "caution": "Some of these results are doubtful; see the notes after them.", "structure": {"cell": {"a": 3.791, "c": 12.539}, "sites": [["Zr", "2b", "1/3", "2/3", 0], ["Se", "2a", 0, 0, 0.1252], ["Se", "2b", "1/3", "2/3", 0.3752]], "relaxed_in": "r²SCAN+rVV10", "before_relaxation": {"source": "a calculated one from the Open Quantum Materials Database", "space_group": "Cmc2_1", "cell": {"a": 3.763, "b": 6.563, "c": 13.403}, "sites": [["Zr", "4a", 0, 0.2216, 0], ["Se", "4a", 0, 0.1108, 0.3803], ["Se", "4a", 0, 0.447, 0.6198]]}}, "values": {"formation_energy_eV_per_atom": -1.564, "energy_above_hull_meV_per_atom": 6, "cohesive_energy_eV_per_atom": 5.36, "band_gap_eV": 0.75, "gap_is_direct": false, "least_direct_gap_eV": 1.38, "density_g_per_cm3": 5.3, "volume_Å3_per_atom": 26.0, "magnetic_order": "none", "dimensions_of_bonding": 2, "is_polar": true, "nearest_neighbours_Å": {"Zr–Se": 2.69}, "neighbours": {"Zr": "6 Se at 2.69 Å [ZrSe₆ octahedron]", "Se1": "3 Zr at 2.69 Å", "Se2": "3 Zr at 2.69 Å"}, "shortest_distances_of_other_pairs_Å": {"Zr–Zr": 3.79}, "lowest_mixture_of_other_formulas": [{"formula": "Zr2Se3", "space_group": "Cc", "share_of_atoms": 0.556, "formation_energy_eV_per_atom": -1.602, "structure_is_by_analogy": true}, {"formula": "ZrSe3", "space_group": "P2_1/m", "share_of_atoms": 0.444, "formation_energy_eV_per_atom": -1.243, "structure_is_from": "the Materials Project"}], "energy_above_that_mixture_meV_per_atom": -121}, "measured": ["Measured on ZrSe2 (P-3m1): band gap 1.2 eV.", "Measured on ZrSe2 (P-3m1): band gap 1.18 eV.", "Measured on ZrSe2 (P-3m1): cohesive energy 5.09 eV per atom (heats of formation).", "Measured on ZrSe2 (P-3m1): density 5.47 g/cm³.", "Measured on ZrSe2 (hexagonal, P-3m1): density 5.48 g/cm³.", "Measured on ZrSe2 (P-3m1): smallest direct gap 1.61 eV."], "notes_on_the_results": {"notes": ["The crystal's relaxation began in space group Cmc2_1 with 6 atoms in the primitive cell, and ended within 0.03 Å of the higher symmetry of space group P6_3mc.", "Through its 6 Se, Zr shares edges with 6 Zr.", "The strongest bonds, judged by their lengths, form layers, and the shortest contact between those is Se–Se at 3.82 Å.", "The crystal lies 6 meV per atom above another structure of this formula, one from the Materials Project in space group P-3m1. That structure has a formation energy of −1.570 eV per atom and 25.7 Å³ per atom, and is listed with 3 atoms in its primitive cell. On its own mesh of k-points, that structure's gap is 0.6 eV in r²SCAN+rVV10 (a full calculation, which looks between those k-points, may find it up to 1 eV narrower, or closed). The Materials Project or the COD lists a sample in that space group.", "No moments survive from a start with parallel spins.", "The band gap is indirect, from Γ to M. The least direct gap lies at Γ.", "At its size, the gap in r²SCAN+rVV10 is typically 20 to 40% too narrow, by our tests, and can be under half the real one."]}, "run_times": {"relaxation_and_ground_state": ["The learned potential PET-MAD, first guess at the structure, which DFT may not use (6 atoms): 14 s on 4 vCPUs (Intel Xeon).", "r²SCAN+rVV10 single point, 2 runs (6 atoms): 8 s (72 k-points, spin-polarised) and 19 s (240 k-points) on 4 vCPUs.", "r²SCAN+rVV10 relaxation, 2 runs (6 atoms, 128 k-points): 16 s (2 steps) and 33 s (7 steps) on 4 vCPUs.", "r²SCAN+rVV10 relaxation (6 atoms, 300 k-points, 4 steps): 9 s on 16 vCPUs (AMD EPYC).", "r²SCAN+rVV10 single point with band energies (6 atoms, 144 k-points, bands at 154 k-points): 10 s on 16 vCPUs (AMD EPYC).", "r²SCAN+rVV10 single point with band energies (6 atoms, 144 k-points, bands at 13 k-points): 10 s on 4 vCPUs (AMD EPYC).", "Together these used 12 vCPU-minutes."]}}